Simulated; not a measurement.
{"formula": "SrCaCu4Al2", "space_group": "P-6m2", "property": "Bader charges", "method": {"name": "r²SCAN, with Bader's analysis of the density", "program": "our DFT code", "known_error": "In our tests on over 100 crystals, our DFT code's and VASP's mean charges of an element differed by 0.01 e in the median, and by about 0.3 e at most, in perchlorates, where our DFT code's match a calculation with all the electrons."}, "notes": ["A Bader charge is not an oxidation state: in a salt it's usually smaller, and in an alloy it also counts how the atoms share the space.", "Our own script averages the atoms' charges, and gives any maximum of the density on a bond between two like atoms of a non-metal or metalloid to those atoms.", "Electrons between the atoms, as in an electride, count as an atom's unless the density has a maximum there."], "values": {"mean_charges_e": {"Sr": 1.35, "Ca": 1.41, "Cu": -1.26, "Al": 1.14}, "mean_basin_volumes_Å3": {"Sr": 21.6, "Ca": 15.4, "Cu": 23.7, "Al": 14.9}}, "structure": {"cell": {"a": 4.238, "c": 10.386}, "sites": [["Sr", "1a", 0, 0, 0], ["Ca", "1d", "1/3", "2/3", 0.5], ["Cu", "2g", 0, 0, 0.2926], ["Cu", "2h", "1/3", "2/3", 0.2254], ["Al", "2i", "2/3", "1/3", 0.2611]], "relaxed_in": "r²SCAN", "starting_structure": "a calculated one from the Open Quantum Materials Database"}, "ground_state": {"method": "r²SCAN", "program": "our DFT code", "energy_above_hull_meV_per_atom": 1, "magnetic_order": "none"}, "run_times": {"this_property": ["Our DFT code, r²SCAN single point with Bader charges (8 atoms, 720 k-points): 33 s on 4 vCPUs (AMD EPYC)."]}}